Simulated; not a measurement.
{"formula": "CaHgCl2", "space_group": "R-3m", "property": "orbital make-up of the electronic states", "method": {"name": "r²SCAN+rVV10, with Löwdin's projections of the states", "program": "our DFT code", "known_error": "In our tests on 61 crystals, our DFT code and VASP agreed within 0.05 eV on a centre and 1 point on a share nine times in ten, but another choice of orbitals often changes a share by 10 to 60% of itself, and typically moves a centre by 0.1 eV, or by 0.3 for an early metal's d and 0.7 for a metal's p."}, "notes": ["Our DFT code projects the states on free atoms' orbitals, made orthogonal by Löwdin's method, and our own script averages over energy, so counts and shares are approximate.", "A shell's centre is the mean energy of the middle 80% of its filled states, over all its element's atoms, and its marks are the means around their 10% and 90% points. Its count includes its share of the bonds, so a formally empty shell has one too.", "Energies are from the valence-band top, and states are counted down to −17 eV. A shell may have gaps between its marks, so its centre is a mean and needn't be a level. Weight in a distant band can pull a mark far out, and the centre too.", "The shares of the highest filled and the lowest empty state are means over any states that are degenerate with them. Those within 0.3 eV can differ, since a flatter band nearby can outweigh that state.", "The empty d shell of Ca is projected on for the shares, and not for the counts.", "The d shell of Ca is wide enough to take in part of the neighbours' states, so its weight in the filled states can be too high.", "These states are calculated without spin–orbit coupling, which would split Hg 5d.", "The remaining notes are on the crystal's structure and ground state.", "The gap of a halide in r²SCAN+rVV10 is typically 25 to 35% too narrow, by our tests.", "With spin–orbit coupling a gap in r²SCAN+rVV10 is usually too narrow, so it needn't be nearer the real one than the gap without."], "caution": "Some of these results are doubtful; see the notes after them.", "values": {"filled_shells": {"Hg 5d": {"electrons_per_atom": 10.0, "centre_eV": -4.28, "lower_mark_eV": -4.5, "upper_mark_eV": -4.1}, "Cl 3p": {"electrons_per_atom": 5.7, "centre_eV": -3.58, "lower_mark_eV": -4.4, "upper_mark_eV": -2.9}}, "shares_within_0.3_eV_of_the_valence_band_top_percent": {"Cl 3p": 2, "Hg 5d": 1, "the rest": 97}, "shares_within_0.3_eV_of_the_conduction_band_bottom_percent": {"Ca 3d": 19, "Cl 3p": 1, "the rest": 80}, "shares_of_the_highest_filled_state_percent": {"Cl 3p": 2, "the rest": 98}, "shares_of_the_lowest_empty_state_percent": {"the rest": 100}}, "structure": {"cell": {"a": 4.012, "c": 26.536}, "sites": [["Ca", "3a", 0, 0, 0], ["Hg", "3b", 0, 0, 0.5], ["Cl", "6c", 0, 0, 0.2793]], "relaxed_in": "r²SCAN+rVV10", "starting_structure": "a calculated one from the Alexandria database"}, "ground_state": {"method": "r²SCAN+rVV10", "program": "our DFT code", "energy_above_hull_meV_per_atom": 118, "magnetic_order": "none"}, "notes_on_the_results": {"notes": ["The rest of the states lies in shells that aren't named, such as most elements' outer s, or in no orbital, as between the atoms. At the valence-band top and conduction-band bottom it is so large that the named shells are a poor description. Most metals' empty p shells aren't projected on, so their neighbours' counts and shares take in part of that weight.", "The remaining notes are on the crystal's structure and ground state.", "The crystal's relaxation began in space group C2/m with 4 atoms in the primitive cell, and ended within 0.03 Å of the higher symmetry of space group R-3m."]}, "run_times": {"this_property": ["Our DFT code, r²SCAN+rVV10 single point with density of states, 2 runs (4 atoms, 147 k-points, 1,792-point k-mesh for the density of states): 13 s each on 16 vCPUs (Intel Xeon).", "Of these, the runs added for the analysis of the shells (methods run: r²SCAN+rVV10) used 3.5 vCPU-minutes.", "Of these, the runs added for the analysis of the band edges (methods run: r²SCAN+rVV10) used 3.5 vCPU-minutes.", "A calculation may also rest on runs that weren't added for it."]}}